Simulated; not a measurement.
{"formula": "NbBeSi", "space_group": "Pnma", "property": "relaxed structure and formation energy", "method": {"name": "r²SCAN", "program": "dft", "known_error": "On alloys and other crystals with few anions or none in our tests, it missed measured formation enthalpies by 0.05 eV per atom and volumes by 1.5% on average. Its competing phases and elements may have used any of our builds. Put on one zero, their energies agreed within 0.13 meV per atom in nine of ten, but about one magnetic run in fifty ended in another state."}, "notes": ["A learned potential took the relaxation's first steps, and DFT finished it. No distortion of lower symmetry was looked for, except any that an order of spins or orbitals brings, so the crystal may be unstable against one.", "The hull is built from a list of measured and predicted phases of these elements, in the same method. Most of those were relaxed by a learned potential and then loosely by DFT, which in a few left the potential's cell as it was.", "In our tests the cohesive energies of 22 transition metals missed by 0.4 eV per atom on average, and a compound carries its elements' errors in proportion.", "The states at the Fermi level are averaged over about 0.1 eV.", "The formation energy is relative to bcc Nb, hcp Be and diamond Si.", "Our list of phases has no other structure of this formula, so none was compared."], "structure": {"cell": {"a": 6.031, "b": 3.628, "c": 6.909}, "sites": [["Nb", "4c", -0.0059, 0.25, 0.1904], ["Be", "4c", 0.2087, 0.25, 0.6006], ["Si", "4c", 0.3113, 0.25, 0.9198]], "relaxed_in": "r²SCAN", "before_relaxation": {"source": "a guess, made by putting other elements into another crystal's structure, and relaxing or resizing it with learned potentials", "space_group": "Pnma", "cell": {"a": 6.055, "b": 3.633, "c": 6.904}, "sites": [["Nb", "4c", 0.0013, 0.25, 0.188], ["Be", "4c", 0.1912, 0.25, 0.5889], ["Si", "4c", 0.3038, 0.25, 0.91]]}}, "values": {"formation_energy_eV_per_atom": -0.494, "energy_above_hull_meV_per_atom": 6, "cohesive_energy_eV_per_atom": 5.46, "band_gap_eV": 0.0, "states_at_fermi_level_per_eV_per_atom": 0.35, "unenhanced_sommerfeld_coefficient_mJ_per_K2_per_mol_of_atoms": 0.84, "density_g_per_cm3": 5.71, "volume_Å3_per_atom": 12.6, "magnetic_order": "none", "dimensions_of_bonding": 3, "is_polar": false, "nearest_neighbours_Å": {"Be–Si": 2.21, "Nb–Be": 2.62}, "neighbours": {"Nb": "5 Be (4 at 2.62 and 1 at 2.65 Å), 6 Si (3 at 2.68, 2 at 2.70 and 1 at 2.91 Å) and 4 Nb (2 at 3.13 and 2 at 3.20 Å) [1 more Be at 3.12 Å]", "Be": "4 Si (2 at 2.21, 1 at 2.29 and 1 at 2.40 Å) and 5 Nb (4 at 2.62 and 1 at 2.65 Å)", "Si": "4 Be (2 at 2.21, 1 at 2.29 and 1 at 2.40 Å) and 6 Nb (3 at 2.68, 2 at 2.70 and 1 at 2.91 Å)"}, "shortest_distances_of_other_pairs_Å": {"Si–Si": 3.11, "Be–Be": 3.4}, "lowest_mixture_of_other_formulas": [{"formula": "Nb2Be3Si", "space_group": "R-3m", "share_of_atoms": 0.667, "formation_energy_eV_per_atom": -0.483, "structure_is_by_analogy": true}, {"formula": "NbSi2", "space_group": "P6_422", "share_of_atoms": 0.333, "formation_energy_eV_per_atom": -0.535, "structure_is_from": "the Materials Project"}], "energy_above_that_mixture_meV_per_atom": 6}, "notes_on_the_results": {"notes": ["No lower state came from starting with parallel or opposed spins."]}, "run_times": {"relaxation_and_ground_state": ["The learned potential PET-MAD, first guess at the structure, which DFT may not use (12 atoms): 14 s on 4 vCPUs (Intel Xeon).", "r²SCAN single point, 9 runs (12 atoms): from 9 s (224 k-points, light settings) to 58 s (224 k-points, spin-polarised, light settings) on 4 vCPUs (Intel Xeon), summing to 4.3 min.", "r²SCAN single point, 3 runs (spin-polarised, light settings): from 6 s (12 atoms, 224 k-points) to 16 s (24 atoms, 120 k-points) on 16 vCPUs (Intel Xeon), summing to 34 s.", "r²SCAN relaxation, 2 runs (12 atoms): 9 s (588 k-points, 5 steps) and 11 s (240 k-points, 7 steps) on 16 vCPUs (Intel Xeon).", "r²SCAN single point with band energies (12 atoms, 320 k-points, bands at 256 k-points): 10 s on 16 vCPUs (Intel Xeon).", "Together these used 35 vCPU-minutes."]}}